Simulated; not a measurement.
{"formula": "Sr2LaIrO6", "space_group": "P2_1/c", "property": "lattice thermal conductivity", "of": {"temperature_K": 300}, "method": {"name": "harmonic phonons by finite displacements in r²SCAN", "program": "Our DFT code for the forces and phonopy 4.13 for the interpolation, with our own scripts for the force constants and sums", "known_error": "In our tests of r²SCAN, 11 of 136 crystals with a measured structure had an imaginary mode, and in 7 crystals whose lowest mode was at 20i to 73i cm⁻¹, VASP's lay within 9 cm⁻¹ of it."}, "notes": ["The electrons are smeared by 0.15 eV, which weakens any anomaly that comes from the Fermi surface.", "The k-points can move a metal's low modes far: in our tests a denser mesh raised one by half in one metal, and made a large imaginary one real in another.", "The spectrum is that of this magnetic state, and weak moments that the real metal lacks could hide an instability.", "Wavevectors q are in the reciprocal axes of the conventional cell.", "The values leave out spin–orbit coupling.", "The remaining notes are on the crystal's structure and ground state.", "Without a U, r²SCAN can turn an insulating oxide or halide with moments into a metal.", "The magnetic orders were compared without spin–orbit coupling, which is strong on Ir, and can change which is lowest.", "r²SCAN can give a metal moments that are too large, or that the real one lacks, and can choose the wrong order."], "caution": "Some of these results are doubtful; see the notes after them.", "values": {"conductivity_W_per_m_K": null}, "structure": {"cell": {"a": 5.883, "b": 5.994, "c": 10.114, "beta": 124.29}, "sites": [["Sr", "4e", 0.2676, 0.0473, 0.7526], ["La", "2a", 0, 0, 0], ["Ir", "2d", 0.5, 0, 0.5], ["O", "4e", 0.1835, 0.0284, 0.2761], ["O", "4e", 0.279, 0.6878, 0.0463], ["O", "4e", 0.3702, 0.2296, 0.0528]], "relaxed_in": "r²SCAN", "starting_structure": "a calculated one from the Alexandria database"}, "ground_state": {"method": "r²SCAN", "program": "our DFT code", "energy_above_hull_meV_per_atom": 34, "magnetic_order": "ferromagnetic"}, "notes_on_the_results": {"notes": ["No conductivity was calculated, since the Boltzmann equation needs every phonon to be real.", "The imaginary modes weren't calculated again with more k-points, although too few can make one where the bands are steep.", "There are imaginary modes at 4 of the 8 wavevectors that were calculated. The lowest calculated mode is 218i cm⁻¹ at q = (1/2, 1/2, 0). It has 88% of its kinetic energy on O. O moves furthest. So in r²SCAN the crystal would distort at 0 K, but that functional can invent such a mode in a magnetic metal. In our test it gave a stable ferromagnet (hcp Co) a mode of about 250i cm⁻¹ in two codes, where PBEsol has a real one at 266 cm⁻¹.", "The remaining notes are on the crystal's structure and ground state.", "By the formula's charges, its Ir has four 5d electrons, and in an octahedron spin–orbit coupling usually leaves such an ion with no moment (J = 0). So the real crystal may well have no moments on Ir, and no order of them. In our tests K₂OsBr₆ and Ba₂YIrO₆ kept their moments even with the coupling, though both are really non-magnetic (Warzanowski et al., doi:10.1103/PhysRevB.108.125120, 2023; and Hammerath et al., arXiv:1707.06027, 2017)."]}, "run_times": {"this_property": ["Our DFT code, r²SCAN single point, 145 runs (spin-polarised): from 54 s (20 atoms, 192 k-points) to 8.0 min (40 atoms, 96 k-points) on 16 vCPUs, summing to 9.3 h.", "phonopy, phonon spectrum and thermal properties from given force constants (20 atoms): 3 s on 4 vCPUs (AMD EPYC).", "phonopy, phonon density of states from given force constants (20 atoms): 2 s on 4 vCPUs (AMD EPYC).", "Together these used 149 vCPU-hours."]}}